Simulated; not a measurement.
{"formula": "BiIn2AlSe6", "space_group": "C2/c", "property": "effective masses", "method": {"name": "r²SCAN+rVV10 without spin–orbit coupling or phonons, as the bare bands' conductivity masses, averaged over each edge's carriers at 300 K", "program": "The DFT code and BoltzTraP2 26.3.1", "known_error": "Without spin–orbit coupling, masses in compounds of Tl, Pb, Bi, Po or At can be far off, and in our tests on two lead chalcogenides were about four times the measured ones or more."}, "notes": ["The layers lie in the bc plane.", "A carrier's mass is the harmonic mean over directions.", "The distance to the next band is the least at one k-point, among the states within 0.1 eV of the edge.", "Spin–orbit coupling on its heavy atoms can change the masses markedly.", "Coordinates of k are in the reciprocal axes of the conventional cell.", "The remaining notes are on the crystal's structure and ground state.", "Without spin–orbit coupling, the gap in r²SCAN+rVV10 of a compound of Pb, Bi or Po can be far wider than the real one, as it is in PbTe and Bi₂Te₃.", "With spin–orbit coupling a gap in r²SCAN+rVV10 is usually too narrow, so it needn't be nearer the real one than the gap without."], "caution": "The crystal's structure or ground state is in some doubt; see the notes after the results.", "structure": {"cell": {"a": 12.941, "b": 13.558, "c": 7.114, "beta": 111.82}, "sites": [["Bi", "4e", 0, 0.0926, 0.25], ["In", "8f", 0.1039, 0.4107, 0.1407], ["Al", "4e", 0, 0.8284, 0.25], ["Se", "8f", 0.1316, 0.0656, 0.6798], ["Se", "8f", 0.1309, 0.2299, 0.0687], ["Se", "8f", 0.1248, 0.4121, 0.5242]], "relaxed_in": "r²SCAN+rVV10", "starting_structure": "a calculated one from the Alexandria database"}, "values": {"electron_mass_mₑ": 0.44, "electron_masses_by_direction_mₑ": {"along b": 0.3, "at 2° from c": 0.31, "at 2° from the normal to the bc plane": 3.2}, "electron_mass_within_layers_mₑ": 0.31, "electron_density_of_states_mass_mₑ": 0.83, "effective_density_of_conduction_states_at_300_K_per_cm3": 1.9e+19, "conduction_bottom_at": "near k = (0.13, 0, 0)", "distance_to_the_next_conduction_band_eV": 0.47, "hole_mass_mₑ": 1.6, "hole_masses_by_direction_mₑ": {"at 7° from the normal to the bc plane": 1.2, "at 7° from c": 1.4, "along b": 3.0}, "hole_mass_within_layers_mₑ": 1.9, "hole_density_of_states_mass_mₑ": 3.4, "effective_density_of_valence_states_at_300_K_per_cm3": 1.6e+20, "valence_top_at": "near k = (1.02, 0, −0.44)", "distance_to_the_next_valence_band_eV": 0.0}, "ground_state": {"method": "r²SCAN+rVV10", "program": "dft", "energy_above_hull_meV_per_atom": 71, "magnetic_order": "none"}, "notes_on_the_results": {"notes": ["The remaining notes are on the crystal's structure and ground state.", "The ground state's band edges weren't searched for again with spin–orbit coupling, so its gap with that may be too wide."]}, "run_times": {"this_property": ["r²SCAN+rVV10 single point with band energies, 6 runs (20 atoms, 18 k-points): from 16 s (bands at 32 k-points) to 69 s (bands at 320 k-points) on 16 vCPUs (AMD EPYC), summing to 4.8 min.", "r²SCAN+rVV10 single point with band energies (20 atoms, 18 k-points, bands at 2 k-points): 18 s on 4 vCPUs (AMD EPYC).", "BoltzTraP2, band interpolation and Boltzmann transport (20 atoms, 5 bands, 732 irreducible k-points): 18 s on 4 vCPUs (AMD EPYC).", "Together these used 79 vCPU-minutes."]}}